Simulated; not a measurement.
{"formula": "FrCeAgS3", "space_group": "Cmcm", "property": "spin–orbit splittings at the band edges", "method": {"name": "r²SCAN with spin–orbit coupling", "program": "dft", "known_error": "In our tests on 11 semiconductors with no atom heavier than tellurium, r²SCAN's split-off energies were typically 5% under the measured ones (in Carrier and Wei, arXiv:cond-mat/0403409), while its gaps are usually too narrow, and its spin splittings have had only one test against measurement (Sakano et al., arXiv:1205.3005)."}, "notes": ["The bands, and so the gap, were made self-consistent with spin–orbit coupling, with no atom moved.", "The crystal has an inversion, which with time reversal keeps every level twofold, so no band's spins are split.", "Coordinates of k are in the reciprocal axes of the conventional cell.", "The remaining notes are on the crystal's structure and ground state.", "Nearly all the compounds of Fr from which the hull is built are copies of like elements' compounds, so a missing competing phase is likelier than usual.", "r²SCAN leaves the 4f electron of trivalent Ce at the Fermi level, which can make an insulator a metal. A partly filled 4f shell has several states in r²SCAN, and a calculation can end in one that is up to 0.1 eV per atom above the lowest.", "r²SCAN+rVV10 puts Cu's and Ag's filled d levels too high, so such a compound's gap is typically 0.6 to 1.1 eV too narrow, and can close.", "With spin–orbit coupling a gap in r²SCAN+rVV10 is usually too narrow, so it needn't be nearer the real one than the gap without."], "caution": "The crystal's structure or ground state is in some doubt; see the notes after the results.", "structure": {"cell": {"a": 4.156, "b": 15.364, "c": 10.582}, "sites": [["Fr", "4c", 0, 0.2587, 0.25], ["Ag", "4c", 0, 0.5423, 0.25], ["Ce", "4a", 0, 0, 0], ["S", "4c", 0, 0.9464, 0.25], ["S", "8f", 0, 0.3851, 0.5402]], "relaxed_in": "r²SCAN+rVV10", "starting_structure": "a guess, made by putting other elements into another crystal's structure, with its cell estimated from like compounds, by learned potentials and a fit to DFT's volumes"}, "values": {"r²SCAN_gap_without_the_coupling_eV": 0.98, "r²SCAN_gap_with_the_coupling_eV": 0.86, "valence_top_at": "near k = (0, 1, 0.29)", "conduction_bottom_at": "zone-boundary point k = (0.5, 0.5, 0)", "valence_spin_splitting_meV": 0, "valence_spin_splitting_coefficient_α_eV_Å": 0, "conduction_spin_splitting_meV": 0, "conduction_spin_splitting_coefficient_α_eV_Å": 0}, "ground_state": {"method": "r²SCAN+rVV10", "program": "dft", "energy_above_hull_meV_per_atom": 0, "magnetic_order": "none"}, "notes_on_the_results": {"notes": ["Without the coupling, neither edge is a threefold level that lies clear of the other bands, so no split-off energy is given.", "The remaining notes are on the crystal's structure and ground state.", "Its Ce comes out tetravalent, with no moment, which is doubtful in a compound without N, O, F or Cl: in our tests Ce was trivalent in all 30 such compounds that had a gap and a measured structure, though most of their formulas ask for that. So the real crystal, if it exists, may have moments on Ce, and then a narrower gap or none, whatever the method's usual error."]}, "run_times": {"this_property": ["r²SCAN single point, 2 runs (12 atoms): 43 s (48 k-points) and 75 s (120 k-points) on 4 vCPUs (Intel Xeon).", "r²SCAN single point with band energies (12 atoms, 80 k-points, bands at 100 k-points): 42 s on 16 vCPUs (Intel Xeon).", "r²SCAN single point with band energies (12 atoms, 80 k-points, bands at 19 k-points): 67 s on 4 vCPUs (Intel Xeon).", "r²SCAN+SOC single point with band energies (12 atoms, 81 k-points, with a search for the band edges over many further k-points): 5.7 min on 16 vCPUs (Intel Xeon).", "Together these used 1.9 vCPU-hours."]}}